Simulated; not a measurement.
{"formula": "Cr(Se2O5)(HSeO3)", "space_group": "Pnma", "property": "Bader charges", "method": {"name": "r²SCAN+U (U = 1 eV on Cr), with Bader's analysis of the density", "program": "our DFT code", "known_error": "In our tests on over 100 crystals, our DFT code's and VASP's mean charges of an element differed by 0.01 e in the median, and by about 0.3 e at most, in perchlorates, where our DFT code's match a calculation with all the electrons."}, "notes": ["Sites are numbered by element in the order of the structure's list, and are given only where an element's atoms differ by 0.05 e or more.", "A Bader charge is not an oxidation state: in a salt it's usually smaller, and in an alloy it also counts how the atoms share the space.", "Our own script averages the atoms' charges, and gives any maximum of the density on a bond between two like atoms of a non-metal or metalloid to those atoms.", "The remaining notes are on the crystal's structure and ground state.", "In our tests on oxides, the gap in r²SCAN with a U missed measured ones by 0.5 eV on average, and was about as often too wide as too narrow.", "r²SCAN+U can choose the wrong magnetic order, or give one to a crystal that really has none."], "caution": "The crystal's structure or ground state is in some doubt; see the notes after the results.", "structure": {"cell": {"a": 8.852, "b": 11.273, "c": 7.598}, "sites": [["Cr", "4a", 0, 0, 0], ["H", "4c", 0.134, 0.25, 0.4469], ["Se", "4c", 0.4869, 0.25, 0.3046], ["Se", "8d", 0.2206, 0.6074, 0.2931], ["O", "4c", 0.0258, 0.25, 0.4236], ["O", "4c", 0.1852, 0.25, 0.7797], ["O", "8d", 0.0951, 0.1348, 0.1282], ["O", "8d", 0.1176, 0.0308, 0.7836], ["O", "8d", 0.1665, 0.6031, 0.0811]], "relaxed_in": "r²SCAN+U (U = 1 eV on Cr)", "starting_structure": "a calculated one from the Materials Project"}, "values": {"mean_charges_e": {"Cr": 1.94, "H": 0.62, "Se": 2.1, "O": -1.11}, "charges_of_unlike_sites_e": {"O1": -1.11, "O2": -1.03, "O3": -1.13, "O4": -1.11, "O5": -1.13}, "mean_basin_volumes_Å3": {"Cr": 7.6, "H": 2.7, "Se": 16.8, "O": 15.7}}, "ground_state": {"method": "r²SCAN+U", "program": "our DFT code", "energy_above_hull_meV_per_atom": 8, "magnetic_order": "antiferromagnetic"}, "notes_on_the_results": {"notes": ["The remaining notes are on the crystal's structure and ground state.", "The crystal lies 8 meV per atom above another structure of this formula, one from the Materials Project in space group P2_1/c."]}, "run_times": {"this_property": ["Our DFT code, r²SCAN+U single point with Bader charges (52 atoms, 72 k-points, spin-polarised): 2.1 min on 16 vCPUs (AMD EPYC)."]}}